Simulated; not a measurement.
{"title": "Solution and diffusion of O in amorphous Ti₄₂Si₈N₅₀", "host": "amorphous Ti₄₂Si₈N₅₀", "guest": "O", "method": "Plane-wave PAW DFT in VASP 6.6.1, as means over periodic cells of 100 to 120 atoms that learned potentials quenched. The learned potential PET-MAD-S 1.6 mapped the guest's sites and hops. r²SCAN chose among them, and relaxed the lowest site and the highest saddle. PBEsol and RPBE are single points on those structures, scaled to their own volumes of the host, and may themselves prefer others. The searches, relaxations and vibrations used 400 eV, the k-point (¼, ¼, ¼), Gaussian smearing of 0.15 eV and, for most elements, cheaper PAW files. The final single points used 500 eV, a shifted 2×2×2 mesh and smearing of 0.1 eV, extrapolated to none, with the files N_GW_new, O_GW_new, Si, Ti_sv. Atoms were moved without spin. r²SCAN's final run was repeated from starting moments for the glass alone, and for another structure if that or a rough test of its own gained over 0.01 eV. The lower counts, and the other methods have no spin. r²SCAN favours moments, so a few μB in a cell needn't mean that the real glass is magnetic. The potential's own forces on the glass alone were subtracted from it, and we added weak springs against the glass's rearrangements, which it puts too low. Sites and tops were ranked by DFT's single points, less the potential's estimate of their further relaxation, and it also chose the steps of DFT's relaxations. The highest saddle was converged on DFT's forces, has a negative curvature along its mode, and was relaxed to both sides. The energies of the other sites and tops are r²SCAN's single points at structures that the potential relaxed, and so are too high, and can lie over the converged saddle. The chain's neighbours and jumps are all the potential's, and its sample of places is spread evenly over the potential's ranking.", "lab_check": "This sort of case hasn't been checked against measurements. For H in metallic glasses, the same calculation mostly gave barriers that were too high, by 30 to 80%, and too low a D.", "known_errors": "Six cells with H, O or F were repeated in r²SCAN in four ways: on a 3×3×3 mesh, at 600 eV with more exact PAW files, relaxed on the final settings, and in a second program (our DFT code). The activation energy of diffusion moved by at most 0.08 eV or 6%, and the solution energy by at most 0.03 eV or 14% for H, and 0.11 eV or 3% for O and F. The search can err by more. A harder map, from another seed, changed neither energy in three cells with H. In six with O or F it left the solution energy alone, and changed the activation energy by −7 to +3%, or once by −13% through a fall of the glass's own. In three with Cl it moved the solution energy by −0.9 to +0.2 eV (up to 70%), and the activation energy by −8 to +39%. Relaxing four more sites in DFT gave a lower total energy in 2 of 12 cells with O or F, by 8 and 24% of the activation energy, perhaps through falls of the glass's own. No other guest had these tests. They came before a further search, with the guest in each host atom's place, which a cell names if it had it. Between the cells of one glass, the activation energy of diffusion has a standard deviation of about 15%. The solution energy's is 0.06 eV for H in alloys and 0.2 eV in nitrides and carbides (of a typical 0.4 eV), 0.2 to 0.3 eV for N, O and F (about 10%), 0.3 to 0.4 eV for B, C and Cl (35 to 50%), and 0.2, 0.45 and 0.7 eV for He, S and Ar (about 20%). Br's is 0.7 eV, as large as its typical value. A smaller difference between two hosts may be chance.", "the_host": {"cells": "3 periodic cells with no surface, chosen from four or five for a low energy and no strong Bragg peak, though so small a cell can be partly ordered or demixed. Learned potentials quenched them from the melt (NEP89, under 1 GPa, at about 100 and 400 K/ps; PET-MAD-S 1.6 at about 200 K/ps), with springs to keep hot anions from pairing. The learned PET-MAD-S 1.6 annealed each briefly and kept whichever of 560 or more local disturbances, swaps of unlike atoms among them, lowered it, and r²SCAN relaxed it to about zero stress, in our DFT code, which also gave its density and modulus. Such a glass can still settle further, and a deposited film can be more porous, less pure or crystalline.", "atoms_in_a_cell": {"N": 60, "Si": 10, "Ti": 50}, "density_g_cm3": 4.37, "rough_bulk_modulus_GPa": 180.0, "N_within_2.2_Å_of_a_Si_by_cell": [3.3, 2.3, 3.1]}, "definitions": "The guest is one added, neutral atom in a cell of fixed size. No atom is taken out, so a slow reaction with the film could end lower. Its solution energy is that of the lowest site found, over the glass and one atom's share of triplet O₂ gas, in the same method. The activation energy of permeation is that of the highest saddle on the lowest chain of hops found that repeats without end, in whichever direction is easiest, from the same zero, and can be negative. That of diffusion is the difference of the two. Both are for a dilute guest that has found the lowest site, with no pores, surfaces or other guests, and none of the three includes vibrations. A chain restores the glass once in each period, so any easier way that leaves it changed, as by trading places with its atoms, is missed. Sites at which the potential shows that the glass has had a fall of its own aren't used. Where DFT still finds that the glass's moves at the site or the saddle lower it without the guest, that energy counts from the lower glass. The guest's own damage can hide such a fall, and none is taken out of the total energies of the chain and the other places. Vibrations are the guest's own, harmonic, with the host held, and at the saddle the two highest count. All three can be real there, since the unstable mode also moves the host. A zero-point term is to be added to its energy. D can be off by several orders of magnitude, and by most when cold. It's the chain's mean squared jump times the quantum harmonic rate from the lowest site over the highest saddle, with no tunnelling, no other sites filled and no other saddles. Its mean over the cells is geometric. A partial volume comes from the rise in pressure and the host's rough bulk modulus, and so does the estimated change at a relaxed volume, which isn't included in any value. Neighbours are at most 15% farther than the nearest atom, or 28% once each distance is divided by the sum of the two covalent radii. atoms_near gives the x, y and z from the guest, in Å, of the atoms within 3.4 Å. Charges are Bader's.", "means_over_the_cells": {"solution_energy_eV": {"r²SCAN": -5.13, "PBEsol": -4.81, "RPBE": -4.34}, "activation_energy_of_permeation_eV": {"r²SCAN": -1.94, "PBEsol": -2.02, "RPBE": -1.42}, "activation_energy_of_diffusion_eV": {"r²SCAN": 3.18, "PBEsol": 2.79, "RPBE": 2.92}, "zero-point_terms_eV": {"r²SCAN": {"solution_energy": 0.04, "activation_energy_of_permeation": 0.01, "activation_energy_of_diffusion": -0.03}}, "log10_of_D_in_m²_per_s": {"25 °C": {"r²SCAN": -60.2, "PBEsol": -53.6, "RPBE": -55.7, "spread": 6.6}, "100 °C": {"r²SCAN": -49.4, "PBEsol": -44.1, "RPBE": -45.8, "spread": 5.3}, "400 °C": {"r²SCAN": -30.3, "PBEsol": -27.4, "RPBE": -28.3, "spread": 2.9}}, "log10_of_the_ideal_gas's_pressure_in_bar_that_half_fills_the_lowest_site": {"25 °C": {"r²SCAN": -163.3, "PBEsol": -152.6, "RPBE": -136.7, "spread": 26.6}, "100 °C": {"r²SCAN": -128.6, "PBEsol": -120.0, "RPBE": -107.3, "spread": 21.2}, "400 °C": {"r²SCAN": -67.1, "PBEsol": -62.4, "RPBE": -55.3, "spread": 11.8}}}, "methods_agree_on_the_sign_of": {"solution_energy": true, "activation_energy_of_permeation": true}, "methods'_spread_as_a_%_of_the_activation_energy_of_diffusion": 12, "by_cell": {"cell 1": {"search": "On the potential, 220 starts, 100 shakes of the lower sites and 350 rough paths gave sites at 133 places over 1 Å apart, and 56 saddles. No saddles were found to join 12 of the paths that were refined, which count by their highest points. Of its 186 minima, 1 wasn't used, as the glass there had made a move that, on the potential, also lowers it without the guest. In its further search for the lowest site, 1619 starts had the guest in a host atom's place, and that atom in a hole beside it.", "solution_energy_eV": {"r²SCAN": -5.23, "PBEsol": -4.84, "RPBE": -4.37}, "activation_energy_of_permeation_eV": {"r²SCAN": -1.35, "PBEsol": -1.62, "RPBE": -0.77}, "activation_energy_of_diffusion_eV": {"r²SCAN": 3.88, "PBEsol": 3.22, "RPBE": 3.6}, "r²SCAN": {"lowest_site": {"neighbours_Å": "Si 1.67, Ti 2.08, Ti 2.23", "charge_e": -1.52, "cell's_moment_μB": {"with_the_guest": 0.0, "glass_alone": 0.0}, "wavenumbers_per_cm": "261, 394, 676", "partial_volume_Å³": 0.8, "estimated_change_at_a_relaxed_volume_eV": 0.0, "host's_largest_move_Å": "Ti 2.23", "without_the_guest": "the glass relaxes to another state, at -0.04 eV on the searches' settings", "atoms_near": "Si -0.14 -0.69 1.51; Ti -1.54 -0.31 -1.37; Ti 1.44 0.72 -1.55; N -0.35 -2.33 0.97; N 1.12 -0.10 2.57; N -2.20 1.57 -1.01; Ti 0.77 -2.75 -0.65; N -0.15 0.35 -2.91; N 2.80 0.98 -0.06; N -0.75 2.19 2.02; N 0.98 2.63 -1.32; N -0.91 -2.39 -1.82; N -1.56 -0.60 2.69; N -2.98 -1.08 0.25; Ti 2.78 -0.39 1.56; N 1.79 -1.73 -2.07; N 2.51 -1.99 0.57"}, "highest_saddle": {"neighbours_Å": "Si 1.72, Ti 2.15, Ti 2.19, Ti 2.71", "charge_e": -1.43, "cell's_moment_μB": {"with_the_guest": 0.0, "glass_alone": 0.0}, "wavenumbers_per_cm": "262, 478, 593", "partial_volume_Å³": -5.5, "estimated_change_at_a_relaxed_volume_eV": 0.0, "host's_largest_move_Å": "N 0.75", "without_the_guest": "the glass relaxes to another state, at +0.35 eV on the searches' settings", "atoms_near": "Si 1.34 0.98 -0.45; Ti 0.40 -1.66 -1.32; Ti 0.79 -1.69 1.15; N 2.09 -0.90 -0.16; N -1.05 -2.23 0.02; N 0.31 2.27 -1.10; Ti -2.40 -0.88 -0.90; N -1.09 -0.49 -2.55; N 2.29 1.43 0.98; Ti -1.35 1.68 -2.09; N -2.94 0.93 -0.58; N -0.30 -1.43 2.92; N -0.09 1.78 2.83; N 2.73 1.13 -1.63"}, "total_energies_over_the_lowest_site's_on_the_searches'_settings_eV": {"an_even_sample_of_the_places": [["4 Ti", 1.91], ["1 Si, 4 Ti", 2.02], ["3 Ti", 2.43], ["1 Si, 3 Ti", 2.93], ["3 Ti", 3.31], ["4 Ti", 4.21], ["1 N, 4 Ti", 5.14], ["1 N, 3 Ti", 5.46], ["1 N, 1 Si, 1 Ti", 6.02], ["1 N, 3 Ti", 6.37]], "one_period_of_the_chain": [{"from": "1 Si, 2 Ti", "site_eV": 3.66, "jump_Å": 0.4, "through": "1 Si, 3 Ti", "converged_saddle_eV": 3.83}, {"from": "1 Si, 3 Ti", "site_eV": 4.02, "jump_Å": 1.4, "through": "1 Si, 3 Ti", "converged_saddle_eV": 3.81}, {"from": "4 Ti", "site_eV": 1.04, "jump_Å": 2.7, "through": "4 Ti", "rough_path's_top_eV": 3.43}, {"from": "4 Ti", "site_eV": 2.35, "jump_Å": 0.3, "through": "5 Ti", "top_eV": 3.14}, {"from": "5 Ti", "site_eV": 1.92, "jump_Å": 1.3, "through": "3 Ti", "top_eV": 2.95}, {"from": "3 Ti", "site_eV": 3.04, "jump_Å": 2.0, "through": "2 Ti", "top_eV": 3.56}, {"from": "1 Si, 2 Ti", "site_eV": 1.74, "jump_Å": 1.9, "saddle": "none on the potential"}, {"from": "3 Ti", "site_eV": 3.54, "jump_Å": 1.1, "through": "2 Ti", "top_eV": 3.39}, {"from": "3 Ti", "site_eV": 3.39, "jump_Å": 0.9, "through": "2 Ti", "top_eV": 3.63}, {"from": "3 Ti", "site_eV": 3.31, "jump_Å": 1.1, "through": "3 Ti", "top_eV": 3.37}, {"from": "4 Ti", "site_eV": 2.89, "jump_Å": 1.2, "through": "4 Ti", "top_eV": 3.0}, {"from": "4 Ti", "site_eV": 2.5, "jump_Å": 1.2, "through": "3 Ti", "top_eV": 2.69}, {"from": "1 Si, 4 Ti", "site_eV": 2.02, "jump_Å": 2.6, "through": "1 Si, 3 Ti", "top_eV": 2.96}, {"from": "4 Ti", "site_eV": 2.39, "jump_Å": 0.3, "through": "4 Ti", "top_eV": 2.38}, {"from": "4 Ti", "site_eV": 2.31, "jump_Å": 1.9, "through": "3 Ti", "top_eV": 2.73}, {"from": "5 Ti", "site_eV": 1.8, "jump_Å": 1.1, "through": "4 Ti", "top_eV": 3.83}, {"from": "4 Ti", "site_eV": 3.69, "jump_Å": 2.0, "through": "1 N, 4 Ti", "top_eV": 3.72}, {"from": "4 Ti", "site_eV": 1.91, "jump_Å": 2.5, "through": "2 Ti", "rough_path's_top_eV": 3.12}, {"from": "3 Ti", "site_eV": 2.29, "jump_Å": 0.1, "through": "3 Ti", "top_eV": 2.29}, {"from": "3 Ti", "site_eV": 1.89, "jump_Å": 1.9, "through": "2 Ti", "top_eV": 2.98}, {"from": "1 Si, 2 Ti", "site_eV": 2.67, "jump_Å": 0.6, "through": "1 Si, 2 Ti", "top_eV": 2.87}, {"from": "1 Si, 2 Ti", "site_eV": 2.82, "jump_Å": 1.1, "saddle": "none on the potential"}]}}}, "cell 2": {"search": "On the potential, 220 starts, 100 shakes of the lower sites and 703 rough paths gave sites at 131 places over 1 Å apart, and 32 saddles. No saddles were found to join 27 of the paths that were refined, which count by their highest points. In its further search for the lowest site, 1561 starts had the guest in a host atom's place, and that atom in a hole beside it.", "solution_energy_eV": {"r²SCAN": -4.95, "PBEsol": -4.55, "RPBE": -4.15}, "activation_energy_of_permeation_eV": {"r²SCAN": -1.82, "PBEsol": -1.91, "RPBE": -1.39}, "activation_energy_of_diffusion_eV": {"r²SCAN": 3.14, "PBEsol": 2.65, "RPBE": 2.76}, "r²SCAN": {"lowest_site": {"neighbours_Å": "Si 1.61, Ti 1.87", "charge_e": -1.46, "cell's_moment_μB": {"with_the_guest": 0.0, "glass_alone": 0.0}, "wavenumbers_per_cm": "278, 460, 831", "partial_volume_Å³": 1.6, "estimated_change_at_a_relaxed_volume_eV": 0.0, "host's_largest_move_Å": "Si 0.25", "without_the_guest": "the glass relaxes back", "atoms_near": "Si -0.80 -0.25 1.37; Ti -0.62 1.09 -1.39; N 0.38 0.29 2.51; N -2.39 0.40 1.38; N -1.19 -1.90 1.76; N -2.47 0.21 -1.45; N 0.44 2.77 -0.73; N -0.75 -2.52 -1.26; N 0.00 -0.03 -2.93; Si 2.13 0.36 2.06; N 2.81 -0.87 1.04; N 2.41 -1.18 -1.94; Ti -0.43 -3.26 0.59; Ti -1.92 -1.48 -2.33"}, "highest_saddle": {"neighbours_Å": "Ti 1.88, Ti 2.02", "charge_e": -1.26, "cell's_moment_μB": {"with_the_guest": 0.0, "glass_alone": 0.0}, "wavenumbers_per_cm": "323i, 337, 586", "partial_volume_Å³": 3.0, "estimated_change_at_a_relaxed_volume_eV": -0.01, "host's_largest_move_Å": "N 3.01", "without_the_guest": "the glass relaxes to another state, at +0.99 eV on the searches' settings", "atoms_near": "Ti -0.81 -0.99 1.37; Ti 0.50 0.44 -1.90; Si 1.91 -0.03 1.18; N -0.24 2.50 0.60; N 1.31 -1.45 -1.71; N -0.56 -2.69 0.11; Ti -0.69 -2.00 -1.93; N 2.16 1.25 -1.42; N -1.49 0.51 2.43; Si -1.11 2.17 1.97; Ti 1.52 -2.74 -0.17; N -0.32 2.34 -2.29; N -1.32 -0.40 -3.01; N 2.47 1.60 1.61; Ti -2.37 1.26 -2.03"}, "total_energies_over_the_lowest_site's_on_the_searches'_settings_eV": {"an_even_sample_of_the_places": [["1 Si, 2 Ti", 0.85], ["1 Si, 3 Ti", 1.51], ["2 Si, 2 Ti", 2.34], ["4 Ti", 2.88], ["4 Ti", 4.43], ["1 N, 3 Ti", 4.91], ["1 N, 3 Ti", 5.49], ["1 N, 3 Ti", 5.74], ["1 N, 4 Ti", 6.02], ["1 N, 3 Ti", 6.61]], "one_period_of_the_chain": [{"from": "4 Ti", "site_eV": 1.03, "jump_Å": 2.8, "through": "1 Si, 2 Ti", "converged_saddle_eV": 3.11}, {"from": "1 Si, 2 Ti", "site_eV": 2.02, "jump_Å": 0.1, "saddle": "none on the potential"}, {"from": "1 Si, 2 Ti", "site_eV": 1.63, "jump_Å": 0.2, "through": "1 Si, 2 Ti", "rough_path's_top_eV": 2.02}, {"from": "1 Si, 2 Ti", "site_eV": 0.81, "jump_Å": 0.0, "through": "1 Si, 2 Ti", "top_eV": 0.96}, {"from": "1 Si, 2 Ti", "site_eV": 0.98, "jump_Å": 0.2, "through": "1 Si, 2 Ti", "top_eV": 1.15}, {"from": "1 Si, 2 Ti", "site_eV": 0.97, "jump_Å": 0.2, "through": "1 Si, 2 Ti", "rough_path's_top_eV": 1.3}, {"from": "1 Si, 2 Ti", "site_eV": 0.7, "jump_Å": 2.4, "through": "1 Si, 2 Ti", "top_eV": 1.85}, {"from": "1 Si, 1 Ti", "site_eV": 1.28, "jump_Å": 0.9, "through": "1 Si, 1 Ti", "rough_path's_top_eV": 1.78}, {"from": "1 Si, 1 Ti", "site_eV": 1.34, "jump_Å": 0.0, "through": "1 Si, 1 Ti", "top_eV": 1.4}, {"from": "1 Si, 1 Ti", "site_eV": 1.25, "jump_Å": 1.7, "through": "1 Si, 2 Ti", "rough_path's_top_eV": 1.58}, {"from": "1 Si, 3 Ti", "site_eV": 1.51, "jump_Å": 1.5, "through": "1 Si, 1 Ti", "top_eV": 1.56}, {"from": "1 Si, 2 Ti", "site_eV": 1.09, "jump_Å": 1.0, "through": "1 Si, 1 Ti", "rough_path's_top_eV": 1.76}, {"from": "2 Si, 1 Ti", "site_eV": 1.46, "jump_Å": 3.8, "through": "1 Si, 1 Ti", "rough_path's_top_eV": 2.6}, {"from": "1 Si, 2 Ti", "site_eV": 0.67, "jump_Å": 1.8, "through": "2 Si, 2 Ti", "rough_path's_top_eV": 1.23}, {"from": "1 Si, 2 Ti", "site_eV": 0.64, "jump_Å": 0.0, "through": "1 Si, 2 Ti", "top_eV": 0.65}, {"from": "1 Si, 2 Ti", "site_eV": 0.62, "jump_Å": 2.7, "through": "1 Si, 2 Ti", "rough_path's_top_eV": 2.24}, {"from": "4 Ti", "site_eV": 1.09, "jump_Å": 0.0, "through": "4 Ti", "top_eV": 1.62}]}}}, "cell 3": {"search": "On the potential, 220 starts, 100 shakes of the lower sites and 277 rough paths gave sites at 113 places over 1 Å apart, and 23 saddles. No saddles were found to join 7 of the paths that were refined, which count by their highest points. In its further search for the lowest site, 1587 starts had the guest in a host atom's place, and that atom in a hole beside it.", "solution_energy_eV": {"r²SCAN": -5.2, "PBEsol": -5.04, "RPBE": -4.5}, "activation_energy_of_permeation_eV": {"r²SCAN": -2.67, "PBEsol": -2.53, "RPBE": -2.11}, "activation_energy_of_diffusion_eV": {"r²SCAN": 2.53, "PBEsol": 2.51, "RPBE": 2.39}, "r²SCAN": {"lowest_site": {"neighbours_Å": "Si 1.64, Ti 2.10, Ti 2.21", "charge_e": -1.53, "cell's_moment_μB": {"with_the_guest": 0.0, "glass_alone": 0.0}, "wavenumbers_per_cm": "329, 359, 733", "partial_volume_Å³": 4.9, "estimated_change_at_a_relaxed_volume_eV": -0.02, "host's_largest_move_Å": "N 3.00", "without_the_guest": "the glass relaxes to another state, at +0.17 eV on the searches' settings", "atoms_near": "Si -0.74 -0.80 1.22; Ti -1.16 1.14 -1.34; Ti 0.62 -1.16 -1.77; N -1.41 -1.47 -1.83; N 0.42 0.70 -2.66; N -2.44 -0.60 1.20; Ti 2.72 0.72 0.30; N -0.32 -0.39 2.81; N -0.63 -2.54 1.18; N 2.39 -1.01 1.43; N 2.55 -0.52 -1.66; N -0.39 2.97 -1.06; Si 1.42 2.78 -0.67; N -2.98 1.19 -0.73; N 1.27 -3.00 -0.81"}, "highest_saddle": {"neighbours_Å": "Ti 2.01, Si 2.02, Ti 2.03", "charge_e": -1.33, "cell's_moment_μB": {"with_the_guest": 0.0, "glass_alone": 0.0}, "wavenumbers_per_cm": "135i, 423, 455", "partial_volume_Å³": 3.7, "estimated_change_at_a_relaxed_volume_eV": -0.01, "host's_largest_move_Å": "Ti 0.26", "without_the_guest": "the glass relaxes back", "atoms_near": "Ti 1.44 1.23 0.67; Si 0.76 0.44 -1.81; Ti 1.26 -1.57 -0.27; N 2.10 -0.44 1.24; N 0.11 -1.18 -2.21; N -0.21 2.38 1.04; N 0.04 2.03 -2.00; Ti -1.46 -2.22 -1.39; N -2.78 -0.95 -0.76; Ti -2.86 -0.30 1.04; Ti -0.67 -2.51 1.87; Si -1.85 2.32 1.55"}, "total_energies_over_the_lowest_site's_on_the_searches'_settings_eV": {"an_even_sample_of_the_places": [["2 Si", 1.6], ["3 Ti", 2.0], ["1 Si, 1 Ti", 2.0], ["1 Si, 2 Ti", 3.12], ["4 Ti", 3.04], ["1 N, 3 Ti", 4.46], ["1 N, 2 Ti", 5.26], ["1 N, 3 Ti", 5.46], ["1 N, 3 Ti", 6.32], ["1 N, 4 Ti", 7.01]], "one_period_of_the_chain": [{"from": "4 Ti", "site_eV": 0.63, "jump_Å": 2.8, "through": "1 Si, 2 Ti", "converged_saddle_eV": 2.64}, {"from": "1 Si, 2 Ti", "site_eV": 1.35, "jump_Å": 0.1, "through": "1 Si, 2 Ti", "top_eV": 1.36}, {"from": "1 Si, 2 Ti", "site_eV": 1.39, "jump_Å": 2.4, "through": "1 Si, 4 Ti", "rough_path's_top_eV": 1.86}, {"from": "1 Si, 3 Ti", "site_eV": 1.74, "jump_Å": 2.7, "through": "2 Ti", "top_eV": 2.42}, {"from": "4 Ti", "site_eV": 0.82, "jump_Å": 0.3, "through": "1 Si, 3 Ti", "top_eV": 0.94}, {"from": "1 Si, 3 Ti", "site_eV": 0.87, "jump_Å": 1.6, "through": "1 Si, 3 Ti", "top_eV": 2.71}, {"from": "1 Si, 3 Ti", "site_eV": 2.53, "jump_Å": 2.0, "through": "1 Si, 2 Ti", "top_eV": 2.52}, {"from": "1 Si, 2 Ti", "site_eV": 1.93, "jump_Å": 0.9, "through": "1 Si, 3 Ti", "top_eV": 1.98}, {"from": "4 Ti", "site_eV": 1.69, "jump_Å": 3.1, "through": "3 Ti", "rough_path's_top_eV": 2.07}, {"from": "4 Ti", "site_eV": 0.75, "jump_Å": 0.0, "through": "4 Ti", "top_eV": 0.69}]}}}}, "doubts": ["Some of these results are doubtful; see the notes after them."], "notes_on_the_results": {"doubts": ["In cell 1, some or all of the glass's moves at the lowest site lead, without the guest, to a state 0.04 eV lower in r²SCAN. That energy counts from the lower glass, and the values that rest on it are unsure by as much.", "In cell 1, at the lowest site one of the host's Ti atoms has moved 2.2 Å, to another place. The search can miss lower sites of that sort, and the way to this one wasn't calculated.", "In cell 3, at the lowest site one of the host's N atoms has moved 3.0 Å, to another place. The search can miss lower sites of that sort, and the way to this one wasn't calculated."]}, "run_times": ["r²SCAN relaxation of the glass alone, in VASP, 3 runs (120 atoms): 593 to 1,200 s each on 16 vCPUs (AMD EPYC, Intel Xeon).", "a map of the guest's sites and hops on the learned potential PET-MAD-S 1.6, 3 runs (121 atoms): 3,241 to 7,876 s each on 32 vCPUs (AMD EPYC, Intel Xeon).", "r²SCAN single points, relaxations and vibrations at the guest's sites, in VASP, 6 runs (121 atoms): 1,681 to 4,225 s each on 32 vCPUs (AMD EPYC, Intel Xeon).", "final r²SCAN single point without spin, in VASP, 12 runs (120 to 121 atoms): 968 to 1,909 s each on 32 vCPUs (AMD EPYC, Intel Xeon).", "final r²SCAN single point with spin, in VASP, 3 runs (120 atoms): 2,055 to 2,571 s each on 32 vCPUs (AMD EPYC, Intel Xeon).", "r²SCAN single points with and without spin, in VASP, 9 runs (120 to 121 atoms): 586 to 1,023 s each on 16 vCPUs (AMD EPYC, Intel Xeon).", "final PBEsol single point without spin, in VASP, 12 runs (120 to 121 atoms): 334 to 543 s each on 32 vCPUs (AMD EPYC, Intel Xeon).", "final RPBE single point without spin, in VASP, 12 runs (120 to 121 atoms): 437 to 709 s each on 32 vCPUs (AMD EPYC, Intel Xeon).", "r²SCAN relaxation of the glass with its guest taken out, in VASP, 16 runs (120 atoms): 486 to 2,365 s each on 16 vCPUs (AMD EPYC, Intel Xeon).", "r²SCAN single points, saddles and vibrations along the guest's chains of hops, in VASP, 3 runs (121 atoms): 6,338 to 16,497 s each on 32 vCPUs (AMD EPYC, Intel Xeon).", "the guest in the host's atoms' places, on the learned potential PET-MAD-S 1.6, 3 runs (121 atoms): 2,027 to 2,745 s each on 32 vCPUs (Intel Xeon).", "r²SCAN single points of the guest's gas or crystal, in VASP (2 atoms): 526 s on 16 vCPUs (AMD EPYC).", "PBEsol single points of the guest's gas or crystal, in VASP (2 atoms): 488 s on 16 vCPUs (AMD EPYC).", "RPBE single points of the guest's gas or crystal, in VASP (2 atoms): 416 s on 16 vCPUs (AMD EPYC)."]}